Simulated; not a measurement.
{"formula": "HfO2", "space_group": "P2_1/c", "property": "point defect", "of": {"defect": "Gd on Hf's site"}, "method": {"name": "DD-RSH-CAM supercell at one k-point, with the atoms relaxed from where r²SCAN left them after a search in PBEsol, and corrected for its size, with r²SCAN's changes of energy in a larger supercell of 144 atoms, with the 4f electrons of Gd held in the core, as many as Gd³⁺ has", "program": "VASP 6.6.1, with our DFT code for the band gap and the permittivities, and pydefect 0.10.1 for the correction", "known_error": "This sort of defect wasn't checked systematically, but donors' levels deeper than 0.1 eV were 0.4 eV from measured ones on average, and anion vacancies' 0.2 eV; any level at which the 4f shell of Gd gains or loses an electron is missing, and so is any charge that needs one; those tests had no larger supercell and no relaxation in the hybrid. This method failed a later check on impurities of many sorts, though it would have passed without the cases in Ge. It missed 6 of 24 measured levels, and we allowed at most a fifth. With each missed one put at a band edge, it was off by 19% of the gap on average, and a guess of mid-gap by 28%. That leaves out 82 more, which it hadn't settled or hadn't been run for. Of the 17 in hosts other than Ge it missed 3, and was off by 14%, against that guess's 25%."}, "notes": ["Charges from +1 to −1 were calculated, in a supercell of 72 atoms whose images lie 9.5 Å apart. There, at one mean-value k-point, away from Γ, VASP relaxed 26 defect structures with PBEsol, and then, with r²SCAN, the best at each charge that the defect held. A relaxation stops, often at its first step in the second functional, once it is predicted to gain under 4 meV more in the first or 8 meV in the second, and that gain is counted. One that runs out of steps may have up to 50 meV left. The size correction (after Kumagai and Oba) uses a static permittivity of 15 to 20 by axis.", "The 4f electrons of Gd are held in the core, so any band edge, level or trapping that they would bring is left out.", "This Gd has no valence electron left to give once the defect's charge is −1, so at +1 the further holes are on the host's atoms, some of which may have formed a new bond. Only the nearest neighbours are listed, so longer bonds may be left out.", "The remaining notes are on the crystal's structure and ground state.", "The gap in r²SCAN is typically 20 to 30% too narrow, by our tests."], "caution": "Some of these results are doubtful; see the notes after them.", "values": {"host_band_gap_eV": 6.87, "stable_charges": [1, -1], "transition_levels": [{"charges": "+1/-1", "above_valence_band_eV": 1.48, "below_conduction_band_eV": 5.39}]}, "structure": {"cell": {"a": 5.115, "b": 5.181, "c": 5.296, "beta": 99.48}, "sites": [["Hf", "4e", 0.2238, 0.0419, 0.2918], ["O", "4e", 0.0519, 0.7424, 0.5216], ["O", "4e", 0.4302, 0.1667, 0.6556]], "relaxed_in": "r²SCAN", "starting_structure": "a measured one from the Crystallography Open Database"}, "ground_state": {"method": "r²SCAN", "program": "our DFT code", "energy_above_hull_meV_per_atom": 0, "magnetic_order": "none"}, "notes_on_the_results": {"notes": ["VASP then relaxed the perfect cell and three of the defect's structures in DD-RSH-CAM, on the same lattice. The perfect cell's atoms moved by up to 0.05 Å, which gained 0.12 eV, and the defect's structures were given the same moves beforehand. The valence-band top is the perfect cell's highest level, moved by r²SCAN's step from its k-point to the true top. The gap of 6.87 eV is DD-RSH-CAM's by our DFT code on r²SCAN's structure, plus the 0.10 eV by which relaxing widened it at the cell's k-point. These values leave out spin–orbit coupling, which hardly changes the ground state's gap. DD-RSH-CAM's share of exact exchange falls from 100% at short range to 22% at long range, which is the inverse of the crystal's electronic permittivity, and is half way between at 0.3 Å. Where a band edge is made of d levels whose shell isn't full, DD-RSH-CAM's gap can be far too wide: by 1 to 3 eV in the monoxides from MnO to NiO (Liu et al., 2020, J. Phys.: Condens. Matter 32, 015502). In our tests it is 0.7 eV too wide in TiO₂, whose shell is empty, and in LiCoO₂, whose cobalt has no moment, it is 6.5 eV where HSE06 gives 4.2.", "With r²SCAN, VASP also relaxed the states that are stable or nearly so in a larger supercell, of 144 atoms whose images lie 12.4 Å apart, and corrected them likewise. That changed their energies by +0.07 eV at +1, −0.02 eV at 0 and −0.03 eV at −1. DD-RSH-CAM wasn't run in that cell, and its energies at those charges are given the same changes.", "As the Fermi level rises through the gap, the defect's charge goes from +1 to −1. (+1/−1) lies 1.48 eV above the valence-band top and 5.39 eV below the conduction-band bottom. It takes more than one electron at once (negative U), and there the charge 0 lies 0.13 eV higher.", "Counting from the valence-band top, the study from r²SCAN's energies, in HSE06's gap of 5.7 eV, has (+1/0) unsettled at 0.47 eV; (0/−1) at 0.73 eV. That puts (0/−1) 4.95 eV below HSE06's conduction-band bottom. That study's energy at a charge of 0 isn't plain r²SCAN's, whose self-interaction tends to spread a carrier. The trapped hole's energy is taken from its orbital, as calculated in the same structure without that carrier.", "At a charge of −1, it has 7 O at 2.17 to 2.37 Å, where Hf had 7 O at 2.04 to 2.26 Å. At a charge of +1, it has 7 O at 2.18 to 2.33 Å, where Hf had 7 O at 2.04 to 2.26 Å, and one O atom has moved 1.2 Å off its site.", "The defect's own relaxation in DD-RSH-CAM gained 0.06 eV at +1, 0.06 eV at 0 and 0.01 eV at −1. With self-interaction taken out, the study in r²SCAN traps a hole 0.73 eV from the valence-band top, at a charge of 0. Methods can differ by half an eV or more on such a carrier, even on one structure.", "The following capture's numbers are only for information, and aren't settled, since one of its two states isn't counted as stable. At a charge of 0 the defect can capture an electron from the conduction-band bottom, which frees 5.52 eV. The atoms then move, by 3.5 amu^½ Å in mass-weighted distance, and give 1.43 eV to phonons, so the emission peaks at 4.09 eV. Of that relaxation, 0.37 eV is the correction for the cell's size, mostly for the ions' polarisation beyond it. The motion and its forces are only those within the cell. By the forces that set off that motion, the phonons' mean energy is 48 meV, and so the Huang–Rhys factor is 30. That makes the band 0.62 eV wide at half its height in the cold, and 0.72 eV at 300 K. The two states' parabolas cross 2.9 eV up, which is the classical barrier to capture without light. Any error in DD-RSH-CAM's gap passes into these energies. This capture is at the level (0/−1), 1.34 eV above the valence-band top and 5.52 eV below the conduction-band bottom. That isn't among the levels above, since the state at a charge of 0 misses being stable by 0.13 eV where it comes nearest. In that state, with one unpaired electron and 76% of the atoms' spin on one O, it has 7 O at 2.17 to 2.35 Å, where Hf had 7 O at 2.04 to 2.26 Å."]}, "run_times": {"this_property": ["Our DFT code, r²SCAN DFPT permittivity and Born charges with their ground state (12 atoms, 72 k-points, further k-points of its own for the field's response): 16 s on 4 vCPUs (AMD EPYC 9R45).", "Our DFT code, RPA@r²SCAN dielectric matrix at one q-point with its ground state (12 atoms, 4 k-points, 1,243 empty bands, 150 eV screening cutoff): 13 s on 16 vCPUs (AMD EPYC).", "Our DFT code, DD-RSH-CAM single point (12 atoms, 40 k-points): 39 s on 16 vCPUs (AMD EPYC).", "Our DFT code, DD-RSH-CAM's screened stand-in single point with band energies (12 atoms, 40 k-points, bands at 5 k-points): 72 s on 16 vCPUs (AMD EPYC).", "Our DFT code, r²SCAN single point (12 atoms, 72 k-points): 15 s on 4 vCPUs (Intel Xeon).", "Our DFT code, HSE06 single point with band energies (12 atoms, 40 k-points, bands at 5 k-points): 63 s on 16 vCPUs (Intel Xeon).", "Our DFT code, r²SCAN single point with band energies (12 atoms, 126 k-points, bands at 4 k-points): 15 s on 4 vCPUs (Intel Xeon).", "Our DFT code, r²SCAN DFPT Γ-point phonons, permittivity and Born charges with their ground state (12 atoms, 72 k-points, further k-points of its own for the field's response): 29 s on 16 vCPUs (Intel Xeon).", "pydefect, finite-size charge corrections, 41 runs: 1 to 4 s each on 4 vCPUs, summing to 1.7 min.", "Its runs, timed or not, include those on the perfect crystal, and the semilocal search for the defect's structures."]}}